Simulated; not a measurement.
{"property": "core-level binding energies and their shifts (XPS)", "surface": "α-cristobalite SiO₂(101) with 2.4 OSiMe₃ and 2.4 OH per nm²", "species": "benzaldehyde (benzaldehyde), after a reaction on the surface. It has become C8H9O (with CH3 from the slab, bonded to the surface's Si). Within the slab 1 Si–C bond opened.", "structure_from": "r²SCAN+rVV10 in our DFT code relaxed it, after a search with a learned potential. That search was for the whole adsorbate and met this product on the way, so other products may lie lower, and the barrier to it wasn't calculated. In that functional it lies at -2.06 eV from the clean slab and the free adsorbate.", "series": ["Core levels of the products of the adsorption of aldehydes and ketones on α-cristobalite SiO₂(101) with 2.4 OSiMe₃ and 2.4 OH per nm², changing the groups on the carbonyl", "Core levels of the products of the adsorption of substituted benzenes on α-cristobalite SiO₂(101) with 2.4 OSiMe₃ and 2.4 OH per nm², changing the substituent", "Core levels of the products of the adsorption of benzaldehyde on the metals, nitrides and oxides that meet in selective deposition, changing the surface"], "slab": "The slab was cut from the bulk crystal, with two sheets of tetrahedra. Its lowest layers are held at the bulk's places, and their cut bonds are capped with H. Its top was annealed with the learned potential PET-MAD-S 1.6, and r²SCAN+rVV10 then chose among several forms. SiMe₃ took the place of H in half of the silanols. Here its cell has 65 O, 36 Si, 54 H and 19 C in all, on 1.63 nm², which makes 0.61 of the added species per nm². The groups are crowded, and this is one of several ways to place them.", "definition": "A binding energy is the energy that takes one electron out of that atom's core shell, with the other electrons relaxed and the nuclei held, as in the main line of an X-ray photoelectron spectrum (XPS). It counts from the clean face's vacuum level, with the substrate's own lines held where they are on the clean face, as spectra are aligned in practice. A measured spectrum counts from the sample's Fermi level, and so lies several eV lower, so it's the distances between the lines here, the substrate's included, that compare with one. A shift is this line less the other, so that a positive one is a higher binding energy. Its initial-state part is the change in the depth of the shell's Kohn–Sham level without a hole, and its final-state part is the rest, which is negative where the hole is better screened. Satellites, multiplets and vibrations are left out.", "method": "Plane-wave PAW DFT in VASP 6.6.1, in r²SCAN, HSE06 and PBEsol, all on that one structure, with a cutoff of 450 eV, real-space projectors, Gaussian smearing of 0.05 eV, the Γ point, and the Coulomb kernel cut off across the vacuum. The PAW files are O, Si_GW, H and C. Each energy is the difference of two self-consistent total energies, with and without the hole (ΔSCF). The hole is spherical and has no spin, and the rest of the core is frozen. The runs have no spin. The electron leaves the slab. Our own classical correction turns the thin slab, with a hole in every cell, into a thick solid with one hole. It treats the hole as a charge in a layered dielectric (after Komsa and Pasquarello, Phys. Rev. Lett. 110, 095505, 2013), whose permittivity is the slab's own answer to a field in r²SCAN. With a hole the bands' fillings are held, with few or no empty bands, so VASP's warnings of too few bands and of their order are expected. The energy is minimised until a step gains under 3 meV, or for at most 16 steps (twice, if those still gain over 30), in PBEsol from the ground state's orbitals, and then in each other functional from the last one's. That aims at the state which grows out of the ground state, though where the hole pulls an empty level down, electrons can drift into it. Charges are Bader's, from critic2, and count the hole's own. They're only a rough guide to a shift, since a hole makes its atom's basin swell, and the border between two atoms of one element moves easily. So a species' gain of Bader electrons overstates what the hole draws from the slab, most of all where its atom is bonded to the surface. A bond here is a distance within about 0.4 Å of the sum of two covalent radii.", "scale": "The calculation gives only differences, so each functional is made to match one measured line of each element, which no shift depends on: O 1s at 539.9 eV in H2O gas (as given by Ozaki et al., 2016); C 1s at 290.84 eV in CH4 gas (as given by Wang and Chong, 2025); Si 2p3/2 at 107.1 eV in SiH4 gas (our estimate from the 107.3 eV that Ozaki et al., 2016 give for Si 2p, which we take for the doublet's centre).", "known_errors": "Our lab check was on OH, water and small molecules on oxides, half of them on TiO₂. r²SCAN missed 14 measured shifts between two lines of one element in one sample by 0.30 eV on average, or 11% of their mean size (HSE06 by 0.31 eV and PBEsol by 0.29 eV), and by 1.1 at most, and had the right sign in 14 of the 14 of 0.2 eV or more. It missed 4 distances between lines of unlike elements by 0.34 eV on average, or 0.16% (HSE06 by 0.26 eV and PBEsol by 0.53 eV), and by 0.5 at most. That met our own marks. It had no case like this one, with such a species on this sort of substrate, so these values' errors may be larger. On the molecules by which we chose the PAW files, r²SCAN's shifts differed on average from those of all-electron PySCF, whose whole core relaxes, by 0.03 eV for O (2%; 8 molecules; 0.05 eV in the final-state part alone), 0.05 eV for C (1%; 10 molecules; 0.03 eV in the final-state part alone) and 0.18 eV for Si (7%; 6 molecules; 0.11 eV in the final-state part alone). In tests on a few insulators and semiconductors, a line moved by 0.03 eV on average and 0.16 at most with the holes twice as far apart, at the same coverage (21 holes, in PBEsol); by 0.03 eV on average and 0.10 at most with a thicker slab (9 holes, in PBEsol); by 0.01 eV on average and 0.08 at most with a finer k-mesh (15 holes, in PBEsol); by 0.03 eV on average and 0.13 at most with a cutoff of 600 eV and exact projectors (9 holes, in r²SCAN). Between our thin slabs of one compound, the distance of the substrate's own lines from each other varies by up to about 0.4 eV (0.7 in SrTiO₃). No shift of a surface species from a free molecule was checked against measurements, and such a one also has the error of the face's vacuum level. The lines are for this coverage, and include the field of the species in the other cells. In three PBEsol tests outside metals, a quarter of the coverage moved a line by 0.14 to 0.37 eV, or 14 to 27% of the species' change to the vacuum level. A line also depends on its structure: bonds 0.02 Å shorter moved one molecule's Hf 4f by 0.22 eV.", "substrate": {"about": "Its own lines are of a hole on one atom near the clean slab's middle, which is only 7 Å under its outermost atoms, moved by their initial-state shifts to the mean of that element's atoms there.", "binding_energy_eV": {"Si 2p3/2": {"r²SCAN": 107.84, "HSE06": 107.87, "PBEsol": 107.58}, "O 1s": {"r²SCAN": 537.27, "HSE06": 537.23, "PBEsol": 537.22}}, "electronic_permittivity_in_the_slab's_middle_in_r²SCAN": 2.2, "change_of_the_vacuum_level_from_the_clean_face's_in_r²SCAN_eV": -0.06}, "lines": [{"line": "O 1s", "atom": "O1", "which_is": "O in C7H6O, bonded to C, and to Si of the surface", "atoms_like_it_with_itself": 1, "bond_lengths_ang": {"C": [1.42], "surface Si": [1.64]}, "height_over_the_clean_face's_outermost_heavy_atom_ang": -1.3, "binding_energy_eV": {"r²SCAN": 536.55, "HSE06": 536.51, "PBEsol": 536.61}, "shifts": [{"from": "the substrate's own line", "eV": {"r²SCAN": -0.72, "HSE06": -0.72, "PBEsol": -0.61}, "initial-state_part_in_r²SCAN_eV": -0.49, "final-state_part_in_r²SCAN_eV": -0.23}, {"from": "free benzaldehyde's O bonded to C", "eV": {"r²SCAN": -0.85, "HSE06": -0.89, "PBEsol": -0.89}, "initial-state_part_in_r²SCAN_eV": -0.35, "final-state_part_in_r²SCAN_eV": -0.5}], "in_r²SCAN": {"bader_charge_without_and_with_the_hole_e": [-1.4, -0.8], "species'_gain_of_bader_electrons_with_the_hole": 0.33, "correction_for_the_hole's_images_already_included_eV": 2.2}}, {"line": "C 1s", "atom": "C2", "which_is": "C in C7H6O, bonded to H, O and C, and to C of the surface", "atoms_like_it_with_itself": 1, "bond_lengths_ang": {"H": [1.1], "O": [1.42], "C": [1.51], "surface C": [1.53]}, "height_over_the_clean_face's_outermost_heavy_atom_ang": -0.2, "binding_energy_eV": {"r²SCAN": 291.35, "HSE06": 291.4, "PBEsol": 291.33}, "shifts": [{"from": "free benzaldehyde's C bonded to H, O and C", "eV": {"r²SCAN": -1.69, "HSE06": -1.84, "PBEsol": -1.65}, "initial-state_part_in_r²SCAN_eV": -0.75, "final-state_part_in_r²SCAN_eV": -0.94}], "in_r²SCAN": {"bader_charge_without_and_with_the_hole_e": [0.55, -0.53], "species'_gain_of_bader_electrons_with_the_hole": 0.61, "correction_for_the_hole's_images_already_included_eV": 2.24}}, {"line": "C 1s", "atom": "C3", "which_is": "C in C7H6O, bonded to H and 2 C", "atoms_like_it_with_itself": 5, "bond_lengths_ang": {"H": [1.08], "C": [1.39, 1.39]}, "height_over_the_clean_face's_outermost_heavy_atom_ang": -0.2, "binding_energy_eV": {"r²SCAN": 289.11, "HSE06": 289.13, "PBEsol": 289.14}, "shifts": [{"from": "free benzaldehyde's C bonded to H and 2 C (the mean of 5 such atoms, at 290.73 eV in r²SCAN, which lie from 290.63 to 290.79)", "eV": {"r²SCAN": -1.62, "HSE06": -1.64, "PBEsol": -1.67}, "initial-state_part_in_r²SCAN_eV": -0.81, "final-state_part_in_r²SCAN_eV": -0.81}], "in_r²SCAN": {"bader_charge_without_and_with_the_hole_e": [-0.2, -1.25], "species'_gain_of_bader_electrons_with_the_hole": 0.15, "range_of_the_like_atoms'_initial-state_shifts_from_this_one_eV": [-0.1, 0.11], "correction_for_the_hole's_images_already_included_eV": 2.25}}, {"line": "C 1s", "atom": "C4", "which_is": "C in C7H6O, bonded to 3 C", "atoms_like_it_with_itself": 1, "bond_lengths_ang": {"C": [1.39, 1.4, 1.51]}, "height_over_the_clean_face's_outermost_heavy_atom_ang": -0.3, "binding_energy_eV": {"r²SCAN": 289.25, "HSE06": 289.3, "PBEsol": 289.33}, "shifts": [{"from": "free benzaldehyde's C bonded to 3 C", "eV": {"r²SCAN": -1.53, "HSE06": -1.54, "PBEsol": -1.56}, "initial-state_part_in_r²SCAN_eV": -0.57, "final-state_part_in_r²SCAN_eV": -0.96}], "in_r²SCAN": {"bader_charge_without_and_with_the_hole_e": [-0.13, -1.22], "species'_gain_of_bader_electrons_with_the_hole": 0.2, "correction_for_the_hole's_images_already_included_eV": 2.25}}, {"line": "Si 2p3/2", "atom": "Si5", "which_is": "surface Si bonded to O and 2 C, and to O of the species", "atoms_like_it_with_itself": 1, "bond_lengths_ang": {"O": [1.65], "C": [1.86, 1.86], "species O": [1.64]}, "height_over_the_clean_face's_outermost_heavy_atom_ang": -1.4, "binding_energy_eV": {"r²SCAN": 106.23, "HSE06": 106.25, "PBEsol": 106.12}, "shifts": [{"from": "the substrate's own line", "eV": {"r²SCAN": -1.61, "HSE06": -1.61, "PBEsol": -1.46}, "initial-state_part_in_r²SCAN_eV": -1.36, "final-state_part_in_r²SCAN_eV": -0.25}], "in_r²SCAN": {"bader_charge_without_and_with_the_hole_e": [3.0, 2.61], "correction_for_the_hole's_images_already_included_eV": 2.18}}, {"line": "C 1s", "atom": "C6", "which_is": "surface C bonded to 3 H, and to C of the species", "atoms_like_it_with_itself": 1, "bond_lengths_ang": {"H": [1.09, 1.09, 1.09], "species C": [1.53]}, "height_over_the_clean_face's_outermost_heavy_atom_ang": -0.3, "binding_energy_eV": {"r²SCAN": 289.43, "HSE06": 289.44, "PBEsol": 289.41}, "in_r²SCAN": {"bader_charge_without_and_with_the_hole_e": [0.01, -1.07], "correction_for_the_hole's_images_already_included_eV": 2.24}}], "agreement_of_the_functionals": {"shifts_whose_sign_they_agree_on": 6, "shifts_whose_sign_they_disagree_on": 0, "their_mean_span": "0.09 eV, or 7% of the shifts' mean size"}, "clean_face's_top_atoms'_binding_energies_in_r²SCAN_eV": ["C bonded to 3 H and Si, 0.0 Å deep: 289.00", "Si bonded to O and 3 C, 1.4 Å deep: 105.70", "O bonded to H and Si, 3.3 Å deep: 537.76", "Si bonded to 4 O, 4.9 Å deep: 107.86", "O bonded to 2 Si, 2.7 Å deep: 536.72", "C bonded to 3 H and Si, 0.8 Å deep: 288.84", "C bonded to 3 H and Si, 1.9 Å deep: 288.60", "Si bonded to 4 O, 4.3 Å deep: 107.73"], "structure": {"about": "In Å, with z along the outward normal. The atoms with lines are numbered, and the rest of the species and the slab's nearest atoms follow.", "cell_ang": [[12.857, 0.0, 0.0], [-2.052, 12.692, 0.0], [0.0, 0.0, 23.0]], "atoms": ["O1 0.00 0.00 0.00", "C2 0.78 0.45 1.10", "C3 4.70 -1.33 1.09", "C4 2.13 -0.24 1.08", "Si5 -1.64 0.03 -0.10", "C6 0.96 1.96 1.03", "C 2.64 -0.83 -0.07", "C 3.92 -1.37 -0.06", "C 4.19 -0.76 2.25", "C 2.91 -0.22 2.24", "H 0.27 0.19 2.04", "H 2.03 -0.85 -0.96", "H 4.31 -1.83 -0.96", "H 5.69 -1.76 1.08", "H 4.78 -0.73 3.15", "H 2.51 0.23 3.15", "H 0.01 2.48 1.09", "H 1.60 2.30 1.85", "H 1.45 2.23 0.09", "O -2.03 -0.96 -1.37", "C -2.23 1.74 -0.51", "C -2.40 -0.66 1.44", "H 0.03 -2.34 0.50", "H -1.57 2.20 -1.25", "H -3.43 -0.97 1.25", "H -3.24 1.72 -0.92", "H -1.85 -1.53 1.80", "H -2.24 2.39 0.37", "H -2.42 0.08 2.25", "H 7.13 0.28 1.04", "H 4.97 -4.10 0.39", "O 3.18 -2.94 -2.99", "O 4.15 -0.52 -3.42", "H 2.60 -3.36 1.37", "H 6.77 -0.78 -1.86", "H 5.68 -4.33 -1.21", "H 3.96 -4.67 -0.94", "Si -1.85 -0.64 -2.94", "O 3.30 1.56 -2.08", "H 2.63 4.36 1.35"]}, "run_times": ["the ground state of a slab in VASP, in PBEsol and then r²SCAN and then HSE06, with its answer to a field (174 atoms): 2,023 s on 16 vCPUs (AMD EPYC).", "a core hole of a slab in VASP, in PBEsol and then r²SCAN and then HSE06, 6 runs (174 atoms): 968 to 1,566 s each on 16 vCPUs (AMD EPYC, Intel Xeon)."]}